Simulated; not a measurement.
{"material": "Bi(0001) on HfO₂(110) (polar orthorhombic hafnia structure)", "family": "metal films on oxides and halides", "design": {"metal": "Bi(0001)", "substrate": "o-HfO2(110)"}, "interface": "Bi(0001) on HfO₂(110) (polar orthorhombic hafnia structure)", "metal_structure": "α-arsenic", "model": "A clean film on a clean face, at 0 K. It is strained to a common cell with at least six of its atoms to a layer, and never to a smaller one or a multiple of that, even where the two lattices match, so it usually meets the face at many different sites. The work of adhesion is the work to part them, or twice the metal's surface energy if that is less. The contact angle follows from it by the Young–Dupré equation.", "method": "r²SCAN+rVV10 with PAW at 450 eV, in the DFT code. The learned potential PET-MAD searched for the face's reconstruction and the film's placing, and DFT relaxed the lowest that it found, with the ceramic's lower half held and the film's outer layers rigid. There is no dipole correction. Each material's crystal and surface energy, and an insulator's band edges, were calculated once beforehand, and aren't among this design's timed runs.", "check_against_measurements": {"summary": "The work of adhesion was compared with published wetting, mostly read at second hand (Harding 1970, Ogino 1973, Li 1992, Gladkikh 2015, and others). Nearly all is of liquid drops, whose works were divided by 0.78, the median ratio of the liquids' measured tensions to the calculated surface energies. On 46 pairs, changes were 0.73 J/m² off, against 0.84 for predicting none, but changes of substrate alone were no better than predicting none, and Fe, Co and Ni on silica came out about 1 J/m² too low. So the least change is supported only for a change of metal. A single contact angle, fitted to all pairs, does better, at 0.60. Pairs that reacted in the laboratory were left out, though some are allowed here, such as Ti on MgO. The angle was not scored, and the height and the barrier are unchecked. Three pairs that were found later, on Y₂O₃ and BaTiO₃, were missed by 0.4 to 0.6 J/m², and leave those figures nearly as they are. Only 16 of the listed crystals were compared, so the rest are unchecked, as are films of Sb, Bi and compounds.", "properties": {"work of adhesion": {"bar": "missed, with an error in a change of 0.73 J/m² where at most 0.45 was allowed, and 73% of signs right where 80% were needed", "least_change_taken_as_resolved": "0.8 J/m²"}}, "failed": {"a work of adhesion's change between two substrates": "an error in a change of 0.68 J/m², against a bar of 0.45 and 0.60 for predicting no change"}}, "warnings": ["There is no spin–orbit coupling, which weakens the bonds of metallic bismuth, and lowers the conduction edge of a compound of lead or bismuth.", "To fit the cell, the film is strained by over 7% in one direction, far more than a thick film would hold. The work to part is that strained film's, while the metal's surface energy, which sets the contact angle and caps the work of adhesion, is the unstrained one."], "work_of_adhesion_J_per_m2": 0.56, "work_to_part_J_per_m2": 0.56, "work_to_part_before_sides_relax_J_per_m2": 0.84, "work_to_part_by_PET_MAD_J_per_m2": 0.32, "contact_angle_degrees": 38, "metal_surface_energy_J_per_m2": 0.31, "ceramic_surface_energy_mean_of_both_faces_J_per_m2": 2.02, "first_layer_above_highest_ceramic_atom_angstrom": 2.35, "first_layer_to_nearest_ceramic_atom": {"Bi–O": {"least_angstrom": 2.23, "mean_angstrom": 2.96}, "Bi–Hf": {"least_angstrom": 3.19, "mean_angstrom": 3.38}}, "in_the_top_angstrom_of_a_cell_of_the_bare_face": "4 O and 2 Hf", "area_angstrom2": 146.3, "film_principal_strains": [0.0869, -0.0495], "angle_as_laid_between_film_shortest_in_plane_bond_and_face_shortest_repeat_degrees": 11.6, "k_mesh": [3, 2, 1], "electron_barrier_with_HSE06_edges_eV": 3.04, "ceramic_HSE06_gap_on_its_mesh_eV": 6.14, "barrier_range_over_the_middle_atoms_eV": 0.35, "barrier_definition": "The bulk's HSE06 conduction edge, lined up on the electrostatic potential at the slab's middle atoms, less the slab's r²SCAN+rVV10 Fermi level. The range is the span of those atoms' line-ups. That span is between single sites of a thin, relaxed slab, and isn't the mean's error. In 173 test designs the innermost atoms alone moved the mean by at most about 0.25 eV.", "bulk_HSE06_and_r2SCAN_edges_seconds_on_16_CPUs": 103, "crystals": ["HfO₂ is indexed in Pca21, with a = 5.230 Å, b = 5.018 Å, c = 5.045 Å, as DFT relaxed it. It started from the Materials Project's entry mp-685097, which PET-MAD relaxed first.", "Bi is indexed in R-3m, with a = 4.521 Å, c = 12.034 Å, as DFT relaxed it. It started from the Crystallography Open Database's entry 9009658, which PET-MAD relaxed first."], "structure_relaxed_by_PET_MAD": {"cell_angstrom": [[-7.248, 5.045, 0.0], [-7.248, -15.135, 0.0], [0.0, 0.0, 32.72]], "elements": ["O", "O", "O", "O", "O", "O", "O", "O", "O", "O", "O", "O", "Hf", "Hf", "Hf", "Hf", "Hf", "Hf", "Hf", "Hf", "O", "O", "O", "O", "O", "O", "O", "O", "Hf", "Hf", "Hf", "Hf", "Hf", "Hf", "Hf", "Hf", "O", "O", "O", "O", "O", "O", "O", "O", "O", "O", "O", "O", "O", "O", "O", "O", "O", "O", "O", "O", "O", "O", "O", "O", "Hf", "Hf", "Hf", "Hf", "Hf", "Hf", "Hf", "Hf", "O", "O", "O", "O", "O", "O", "O", "O", "Hf", "Hf", "Hf", "Hf", "Hf", "Hf", "Hf", "Hf", "O", "O", "O", "O", "O", "O", "O", "O", "O", "O", "O", "O", "O", "O", "O", "O", "O", "O", "O", "O", "O", "O", "O", "O", "Hf", "Hf", "Hf", "Hf", "Hf", "Hf", "Hf", "Hf", "O", "O", "O", "O", "O", "O", "O", "O", "Hf", "Hf", "Hf", "Hf", "Hf", "Hf", "Hf", "Hf", "O", "O", "O", "O", "O", "O", "O", "O", "O", "O", "O", "O", "Bi", "Bi", "Bi", "Bi", "Bi", "Bi", "Bi", "Bi", "Bi", "Bi", "Bi", "Bi", "Bi", "Bi", "Bi", "Bi", "Bi", "Bi", "Bi", "Bi", "Bi", "Bi", "Bi", "Bi", "Bi", "Bi", "Bi", "Bi", "Bi", "Bi", "Bi", "Bi", "Bi", "Bi", "Bi", "Bi", "Bi", "Bi", "Bi", "Bi", "Bi", "Bi", "Bi", "Bi", "Bi", "Bi", "Bi", "Bi"], "positions_angstrom": [[-9.702, -8.888, 5.5], [-9.702, -3.844, 5.5], [-2.454, 1.201, 5.5], [-2.454, -3.844, 5.5], [-6.848, -11.74, 5.515], [-6.848, -6.695, 5.515], [-6.848, 3.395, 5.515], [-6.848, -1.65, 5.515], [-9.609, -6.276, 5.672], [-9.609, -1.231, 5.672], [-9.609, -11.321, 5.672], [-2.361, -1.231, 5.672], [-11.287, -10.083, 5.947], [-11.287, -5.038, 5.947], [-4.039, 0.007, 5.947], [-4.039, -5.038, 5.947], [-7.954, -10.163, 5.973], [-7.954, -5.118, 5.973], [-0.706, -0.073, 5.973], [-7.954, -0.073, 5.973], [-13.192, -9.263, 6.04], [-5.944, -9.263, 6.04], [-5.944, 0.827, 6.04], [-5.944, -4.218, 6.04], [-11.689, -6.856, 6.796], [-4.441, -6.856, 6.796], [-11.689, -11.901, 6.796], [-4.441, -1.812, 6.796], [-9.733, -7.581, 7.228], [-9.733, -2.536, 7.228], [-9.733, -12.626, 7.228], [-2.484, -2.536, 7.228], [-6.286, -12.592, 7.247], [-6.286, -7.548, 7.247], [-6.286, 2.542, 7.247], [-6.286, -2.503, 7.247], [-8.044, -8.823, 7.596], [-8.044, -3.778, 7.596], [-8.044, -13.868, 7.596], [-8.044, 1.267, 7.596], [-10.879, -9.372, 7.706], [-10.879, -4.327, 7.706], [-3.631, 0.718, 7.706], [-3.631, -4.327, 7.706], [-8.005, -6.28, 7.702], [-8.005, -1.235, 7.702], [-8.005, -11.325, 7.702], [-0.757, -1.235, 7.702], [-13.146, -8.834, 9.059], [-5.897, -8.834, 9.059], [-5.897, 1.255, 9.059], [-5.897, -3.79, 9.059], [-10.331, -6.873, 9.101], [-10.331, -1.828, 9.101], [-10.331, -11.918, 9.101], [-3.083, -1.828, 9.101], [-5.81, -11.348, 9.154], [-5.81, -6.303, 9.154], [-5.81, 3.787, 9.154], [-5.81, -1.258, 9.154], [-7.61, -10.074, 9.394], [-7.61, -5.029, 9.394], [-0.362, 0.016, 9.394], [-7.61, 0.016, 9.394], [-11.4, -10.111, 9.566], [-11.4, -5.066, 9.566], [-4.152, -0.022, 9.566], [-4.152, -5.066, 9.566], [-9.432, -9.397, 9.977], [-9.432, -4.352, 9.977], [-2.184, 0.693, 9.977], [-2.184, -4.352, 9.977], [-7.926, -6.866, 10.424], [-7.934, -1.809, 10.441], [-7.923, -11.898, 10.448], [-7.927, 3.237, 10.447], [-13.23, -7.591, 10.839], [-5.971, -7.575, 10.831], [-5.975, 2.496, 10.829], [-5.966, -2.534, 10.832], [-9.748, -7.569, 10.979], [-9.754, -2.515, 10.997], [-9.748, -12.621, 10.995], [-2.506, -2.517, 11.002], [-11.565, -8.827, 11.224], [-4.325, -8.84, 11.232], [-4.305, 1.27, 11.233], [-4.32, -3.791, 11.245], [-7.03, -14.425, 11.299], [-7.055, -9.366, 11.302], [-7.045, 0.716, 11.286], [-7.077, -4.315, 11.297], [-11.457, -6.306, 11.338], [-4.213, -6.322, 11.327], [-11.45, -11.346, 11.338], [-4.209, -1.268, 11.327], [-9.456, -8.825, 12.723], [-9.471, -3.767, 12.763], [-2.108, 1.269, 12.687], [-2.129, -3.77, 12.69], [-6.433, -11.87, 12.722], [-6.493, -6.816, 12.699], [-6.429, 3.255, 12.704], [-6.485, -1.799, 12.697], [-9.318, -6.306, 12.755], [-9.323, -1.269, 12.813], [-9.318, -11.356, 12.799], [-2.06, -1.269, 12.827], [-11.111, -10.116, 13.054], [-11.115, -5.058, 13.051], [-3.82, -0.0, 13.136], [-3.836, -5.032, 13.134], [-7.625, -10.135, 13.135], [-7.644, -5.046, 13.141], [-0.358, -0.032, 13.165], [-7.625, -0.014, 13.142], [-12.87, -9.355, 13.643], [-5.634, -9.364, 13.65], [-5.667, 0.699, 13.589], [-5.682, -4.351, 13.631], [-11.384, -6.741, 14.314], [-4.18, -6.796, 14.334], [-11.404, -11.762, 14.36], [-4.176, -1.724, 14.34], [-9.403, -7.598, 14.402], [-9.405, -2.523, 14.482], [-9.422, -12.698, 14.44], [-2.174, -2.598, 14.466], [-6.073, -12.601, 14.555], [-6.104, -7.561, 14.491], [-6.06, 2.492, 14.505], [-6.077, -2.534, 14.496], [-7.782, -8.801, 14.65], [-7.797, -3.752, 14.7], [-7.736, -13.842, 14.709], [-7.761, 1.282, 14.71], [-10.492, -9.259, 15.011], [-10.482, -4.23, 15.063], [-3.265, 0.842, 14.885], [-3.244, -4.232, 14.891], [-7.773, -6.356, 14.871], [-7.693, -1.316, 14.893], [-7.672, -11.382, 14.873], [-7.621, 3.729, 14.889], [-11.356, -9.888, 16.938], [-15.732, -7.249, 17.502], [-16.414, -11.665, 17.594], [-16.959, -16.133, 17.482], [-17.645, -20.44, 16.975], [-19.996, -9.092, 17.466], [-20.445, -13.502, 17.565], [-21.116, -17.962, 17.647], [-12.679, -7.366, 18.033], [-16.14, -4.612, 18.902], [-17.445, -9.274, 19.114], [-17.925, -13.808, 19.169], [-18.44, -18.331, 19.029], [-13.78, -11.788, 19.027], [-14.36, -16.223, 19.071], [-22.209, -15.517, 18.948], [-9.793, -7.238, 21.596], [-13.417, -4.715, 21.596], [-14.323, -9.13, 21.596], [-15.229, -13.544, 21.596], [-16.135, -17.958, 21.596], [-17.947, -6.607, 21.596], [-18.853, -11.021, 21.596], [-19.759, -15.436, 21.596], [-11.605, -9.34, 23.209], [-15.229, -6.817, 23.209], [-16.135, -11.232, 23.209], [-17.041, -15.646, 23.209], [-17.947, -20.06, 23.209], [-19.759, -8.709, 23.209], [-20.665, -13.123, 23.209], [-21.571, -17.538, 23.209], [-12.511, -7.027, 25.607], [-16.135, -4.505, 25.607], [-17.041, -8.919, 25.607], [-17.947, -13.334, 25.607], [-18.853, -17.748, 25.607], [-13.417, -11.442, 25.607], [-14.323, -15.856, 25.607], [-22.477, -15.225, 25.607], [-9.793, -7.238, 27.22], [-13.417, -4.715, 27.22], [-14.323, -9.13, 27.22], [-15.229, -13.544, 27.22], [-16.135, -17.958, 27.22], [-17.947, -6.607, 27.22], [-18.853, -11.021, 27.22], [-19.759, -15.436, 27.22]]}, "structure_relaxed_by_DFT": {"cell_angstrom": [[-7.248, 5.045, 0.0], [-7.248, -15.135, 0.0], [0.0, 0.0, 32.72]], "elements": ["O", "O", "O", "O", "O", "O", "O", "O", "O", "O", "O", "O", "Hf", "Hf", "Hf", "Hf", "Hf", "Hf", "Hf", "Hf", "O", "O", "O", "O", "O", "O", "O", "O", "Hf", "Hf", "Hf", "Hf", "Hf", "Hf", "Hf", "Hf", "O", "O", "O", "O", "O", "O", "O", "O", "O", "O", "O", "O", "O", "O", "O", "O", "O", "O", "O", "O", "O", "O", "O", "O", "Hf", "Hf", "Hf", "Hf", "Hf", "Hf", "Hf", "Hf", "O", "O", "O", "O", "O", "O", "O", "O", "Hf", "Hf", "Hf", "Hf", "Hf", "Hf", "Hf", "Hf", "O", "O", "O", "O", "O", "O", "O", "O", "O", "O", "O", "O", "O", "O", "O", "O", "O", "O", "O", "O", "O", "O", "O", "O", "Hf", "Hf", "Hf", "Hf", "Hf", "Hf", "Hf", "Hf", "O", "O", "O", "O", "O", "O", "O", "O", "Hf", "Hf", "Hf", "Hf", "Hf", "Hf", "Hf", "Hf", "O", "O", "O", "O", "O", "O", "O", "O", "O", "O", "O", "O", "Bi", "Bi", "Bi", "Bi", "Bi", "Bi", "Bi", "Bi", "Bi", "Bi", "Bi", "Bi", "Bi", "Bi", "Bi", "Bi", "Bi", "Bi", "Bi", "Bi", "Bi", "Bi", "Bi", "Bi", "Bi", "Bi", "Bi", "Bi", "Bi", "Bi", "Bi", "Bi", "Bi", "Bi", "Bi", "Bi", "Bi", "Bi", "Bi", "Bi", "Bi", "Bi", "Bi", "Bi", "Bi", "Bi", "Bi", "Bi"], "positions_angstrom": [[-9.702, -8.888, 5.5], [-9.702, -3.844, 5.5], [-2.454, 1.201, 5.5], [-2.454, -3.844, 5.5], [-6.848, -11.74, 5.515], [-6.848, -6.695, 5.515], [-6.848, 3.395, 5.515], [-6.848, -1.65, 5.515], [-9.609, -6.276, 5.672], [-9.609, -1.231, 5.672], [-9.609, -11.321, 5.672], [-2.361, -1.231, 5.672], [-11.287, -10.083, 5.947], [-11.287, -5.038, 5.947], [-4.039, 0.007, 5.947], [-4.039, -5.038, 5.947], [-7.954, -10.163, 5.973], [-7.954, -5.118, 5.973], [-0.706, -0.073, 5.973], [-7.954, -0.073, 5.973], [-13.192, -9.263, 6.04], [-5.944, -9.263, 6.04], [-5.944, 0.827, 6.04], [-5.944, -4.218, 6.04], [-11.689, -6.856, 6.796], [-4.441, -6.856, 6.796], [-11.689, -11.901, 6.796], [-4.441, -1.812, 6.796], [-9.733, -7.581, 7.228], [-9.733, -2.536, 7.228], [-9.733, -12.626, 7.228], [-2.484, -2.536, 7.228], [-6.286, -12.592, 7.247], [-6.286, -7.548, 7.247], [-6.286, 2.542, 7.247], [-6.286, -2.503, 7.247], [-8.044, -8.823, 7.596], [-8.044, -3.778, 7.596], [-8.044, -13.868, 7.596], [-8.044, 1.267, 7.596], [-10.879, -9.372, 7.706], [-10.879, -4.327, 7.706], [-3.631, 0.718, 7.706], [-3.631, -4.327, 7.706], [-8.005, -6.28, 7.702], [-8.005, -1.235, 7.702], [-8.005, -11.325, 7.702], [-0.757, -1.235, 7.702], [-13.146, -8.834, 9.059], [-5.897, -8.834, 9.059], [-5.897, 1.255, 9.059], [-5.897, -3.79, 9.059], [-10.331, -6.873, 9.101], [-10.331, -1.828, 9.101], [-10.331, -11.918, 9.101], [-3.083, -1.828, 9.101], [-5.81, -11.348, 9.154], [-5.81, -6.303, 9.154], [-5.81, 3.787, 9.154], [-5.81, -1.258, 9.154], [-7.61, -10.074, 9.394], [-7.61, -5.029, 9.394], [-0.362, 0.016, 9.394], [-7.61, 0.016, 9.394], [-11.4, -10.111, 9.566], [-11.4, -5.066, 9.566], [-4.152, -0.022, 9.566], [-4.152, -5.066, 9.566], [-9.432, -9.397, 9.977], [-9.432, -4.352, 9.977], [-2.184, 0.693, 9.977], [-2.184, -4.352, 9.977], [-7.924, -6.877, 10.404], [-7.931, -1.825, 10.415], [-7.923, -11.913, 10.426], [-7.927, 3.221, 10.422], [-13.226, -7.586, 10.84], [-5.971, -7.575, 10.835], [-5.974, 2.502, 10.83], [-5.966, -2.532, 10.831], [-9.743, -7.561, 10.98], [-9.749, -2.512, 10.994], [-9.746, -12.612, 10.997], [-2.502, -2.512, 11.001], [-11.566, -8.826, 11.219], [-4.326, -8.838, 11.224], [-4.31, 1.27, 11.224], [-4.322, -3.789, 11.233], [-7.02, -14.437, 11.286], [-7.04, -9.377, 11.286], [-7.036, 0.705, 11.274], [-7.06, -4.329, 11.282], [-11.449, -6.305, 11.327], [-4.21, -6.32, 11.322], [-11.451, -11.347, 11.329], [-4.207, -1.267, 11.321], [-9.441, -8.817, 12.704], [-9.453, -3.767, 12.729], [-2.112, 1.272, 12.673], [-2.132, -3.774, 12.675], [-6.419, -11.868, 12.698], [-6.487, -6.827, 12.69], [-6.433, 3.249, 12.691], [-6.48, -1.799, 12.681], [-9.306, -6.304, 12.74], [-9.306, -1.268, 12.785], [-9.311, -11.351, 12.78], [-2.048, -1.268, 12.8], [-11.102, -10.1, 13.053], [-11.108, -5.051, 13.053], [-3.823, 0.006, 13.122], [-3.838, -5.036, 13.119], [-7.62, -10.132, 13.133], [-7.642, -5.048, 13.136], [-0.358, -0.026, 13.158], [-7.619, -0.009, 13.138], [-12.876, -9.365, 13.636], [-5.63, -9.363, 13.643], [-5.664, 0.704, 13.583], [-5.675, -4.349, 13.615], [-11.377, -6.756, 14.276], [-4.169, -6.805, 14.292], [-11.402, -11.777, 14.316], [-4.166, -1.733, 14.294], [-9.401, -7.596, 14.394], [-9.392, -2.519, 14.453], [-9.42, -12.688, 14.439], [-2.172, -2.591, 14.447], [-6.063, -12.605, 14.541], [-6.096, -7.564, 14.495], [-6.056, 2.497, 14.5], [-6.066, -2.538, 14.482], [-7.778, -8.792, 14.638], [-7.784, -3.74, 14.674], [-7.741, -13.83, 14.69], [-7.76, 1.294, 14.694], [-10.485, -9.27, 14.963], [-10.448, -4.245, 15.003], [-3.252, 0.835, 14.864], [-3.235, -4.238, 14.872], [-7.761, -6.346, 14.849], [-7.68, -1.308, 14.865], [-7.649, -11.374, 14.838], [-7.618, 3.738, 14.864], [-11.364, -9.997, 16.921], [-15.77, -7.225, 17.505], [-16.389, -11.569, 17.493], [-16.992, -15.994, 17.338], [-17.566, -20.41, 16.982], [-19.951, -9.099, 17.41], [-20.457, -13.444, 17.562], [-21.159, -17.966, 17.639], [-12.706, -7.423, 17.892], [-16.179, -4.606, 18.932], [-17.431, -9.231, 19.115], [-17.901, -13.694, 19.141], [-18.43, -18.239, 18.949], [-13.733, -11.726, 18.916], [-14.427, -16.148, 19.021], [-22.216, -15.478, 18.951], [-9.799, -7.282, 21.401], [-13.423, -4.76, 21.401], [-14.329, -9.174, 21.401], [-15.235, -13.588, 21.401], [-16.141, -18.002, 21.401], [-17.953, -6.651, 21.401], [-18.859, -11.066, 21.401], [-19.765, -15.48, 21.401], [-11.611, -9.384, 23.014], [-15.235, -6.862, 23.014], [-16.141, -11.276, 23.014], [-17.047, -15.69, 23.014], [-17.953, -20.104, 23.014], [-19.765, -8.753, 23.014], [-20.671, -13.168, 23.014], [-21.577, -17.582, 23.014], [-12.517, -7.072, 25.412], [-16.141, -4.549, 25.412], [-17.047, -8.964, 25.412], [-17.953, -13.378, 25.412], [-18.859, -17.792, 25.412], [-13.423, -11.486, 25.412], [-14.329, -15.9, 25.412], [-22.483, -15.27, 25.412], [-9.799, -7.282, 27.025], [-13.423, -4.76, 27.025], [-14.329, -9.174, 27.025], [-15.235, -13.588, 27.025], [-16.141, -18.002, 27.025], [-17.953, -6.651, 27.025], [-18.859, -11.066, 27.025], [-19.765, -15.48, 27.025]]}, "run_times": ["search of a film's placings with PET-MAD (192 atoms): 163 s on 16 vCPUs (AMD EPYC).", "r²SCAN+rVV10 relaxation of a slab, 5 runs (48 to 192 atoms): 52 to 1,203 s each on 16 vCPUs (AMD EPYC, Intel Xeon).", "r²SCAN+rVV10 levels of a slab (192 atoms): 286 s on 16 vCPUs (Intel Xeon)."]}